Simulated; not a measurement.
{"formula": "Ag3CoF6", "space_group": "P2_1/c", "property": "relaxed structure and formation energy", "method": {"name": "r²SCAN+U (U = 2.3 eV on Co)", "program": "dft", "known_error": "On oxides and halides with a U in our tests, it missed measured formation enthalpies by 0.03 eV per atom and volumes by 1% on average. Its competing phases and elements may have used any of our builds. Put on one zero, their energies agreed within 0.13 meV per atom in nine of ten, but about one magnetic run in fifty ended in another state."}, "notes": ["A learned potential took the relaxation's first steps, and DFT finished it. No distortion of lower symmetry was looked for, except any that an order of spins or orbitals brings, so the crystal may be unstable against one.", "The hull is built from a list of measured and predicted phases of these elements, in the same method. Most of those were relaxed by a learned potential and then loosely by DFT, which in a few left the potential's cell as it was.", "The energies of the metals with a U, and of O₂, F₂ and Cl₂, each have a shift that is fitted to measured formation enthalpies.", "In our tests on fluorides of Cr and Co, the method favoured the metal's higher valence by about 0.2 eV per metal atom, which bears on the energy above the hull.", "A label such as Ag1 counts that element's sites, in the structure's order.", "The formation energy is relative to fcc Ag, Co's fitted energy and F₂'s fitted energy.", "Our list of phases has no other structure of this formula, so none was compared.", "In our tests on five chlorides and bromides, the gap in r²SCAN with a U was up to 1.5 eV too narrow. We have tested no fluoride, whose gap may be several eV too narrow.", "r²SCAN+U can choose the wrong magnetic order, or give one to a crystal that really has none."], "caution": "Some of these results are doubtful; see the notes after them.", "values": {"formation_energy_eV_per_atom": -1.594, "energy_above_hull_meV_per_atom": 0, "band_gap_eV": 1.13, "gap_is_direct": false, "least_direct_gap_eV": 1.15, "density_g_per_cm3": 6.03, "volume_Å3_per_atom": 13.67, "magnetic_order": "antiferromagnetic", "kind_of_order_is_decided_in_this_method": true, "net_moment_μB_per_formula_unit": 0.0, "dimensions_of_bonding": 3, "is_polar": false, "nearest_neighbours_Å": {"Co–F": 1.88, "Ag–F": 2.36}, "neighbours": {"Ag1": "6 F (2 at 2.36, 2 at 2.42 and 2 at 2.52 Å) [AgF₆ octahedron, angles 81 to 99°]", "Ag2": "7 F at 2.40 to 2.72 Å [1 more F at 2.98 Å]", "Co": "6 F (2 at 1.88, 2 at 1.95 and 2 at 1.96 Å) [CoF₆ octahedron]", "F1": "1 Co at 1.96 Å and 4 Ag at 2.40 to 2.72 Å", "F2": "1 Co at 1.88 Å and 3 Ag (1 at 2.44, 1 at 2.52 and 1 at 2.72 Å)", "F3": "1 Co at 1.95 Å and 3 Ag (1 at 2.36, 1 at 2.41 and 1 at 2.47 Å)"}, "shortest_distances_of_other_pairs_Å": {"Ag–Ag": 3.21, "Ag–Co": 3.28}, "lowest_mixture_of_other_formulas": [{"formula": "Ag2Co2F7", "space_group": "I4_1/amd", "share_of_atoms": 0.55, "formation_energy_eV_per_atom": -1.881, "structure_is_by_analogy": true}, {"formula": "Ag3F4", "space_group": "I-42d", "share_of_atoms": 0.35, "formation_energy_eV_per_atom": -1.253, "structure_is_by_analogy": true}, {"formula": "AgF", "space_group": "P6_3/mmc", "share_of_atoms": 0.1, "formation_energy_eV_per_atom": -1.169, "structure_is_from": "our own calculations"}], "energy_above_that_mixture_meV_per_atom": -4}, "structure": {"cell": {"a": 5.738, "b": 6.019, "c": 9.351, "beta": 122.15}, "sites": [["Ag", "2a", 0, 0, 0], ["Ag", "4e", 0.2105, 0.0744, 0.7453], ["Co", "2d", 0.5, 0, 0.5], ["F", "4e", 0.1661, 0.1605, 0.4464], ["F", "4e", 0.2959, 0.7355, 0.436], ["F", "4e", 0.4027, 0.0499, 0.2685]], "relaxed_in": "r²SCAN+U (U = 2.3 eV on Co)", "before_relaxation": {"source": "a calculated one from the Alexandria database", "space_group": "P2_1/c", "cell": {"a": 5.9, "b": 5.934, "c": 10.095, "beta": 124.37}, "sites": [["Ag", "2a", 0, 0, 0], ["Ag", "4e", 0.2246, 0.0612, 0.7431], ["Co", "2d", 0.5, 0, 0.5], ["F", "4e", 0.1703, 0.1757, 0.4421], ["F", "4e", 0.2831, 0.7353, 0.4321], ["F", "4e", 0.4023, 0.0502, 0.2798]]}}, "notes_on_the_results": {"notes": ["Through its 6 F, Ag1 shares faces with 2 Ag, edges with 2 Ag, and corners with 4 Ag (Ag–F–Ag 108 to 111°) and 6 Co. Through its 7 F, Ag2 shares a face with 1 Ag, edges with 4 Ag and 3 Co, and corners with 6 Ag and 1 Co. Through its 6 F, Co shares edges with 6 Ag, and corners with 8 Ag.", "The AgF in the mixture lies 20 meV per atom below a measured form, which is in space group Fm-3m (COD 9008598).", "Occupations of the d shells' natural orbitals, out of 1 for each spin, with U = 2.3 eV on Co: Co, majority 1.00 × 3, 0.99 × 2 and minority 1.00, 0.32, 0.20, 0.14, 0.11.", "The electrons with a U may settle in several states, and this is the lowest that a search found in this cell.", "The band gap is indirect, from the zone-boundary point k = (0, 0.5, 0) to the zone-boundary point k = (0.5, 0, 0). The least direct gap lies at the zone-boundary point k = (0.5, 0, 0). Here k is in the reciprocal axes of the conventional cell."]}, "run_times": {"relaxation_and_ground_state": ["The learned potential PET-OMat, first guess at the structure, which DFT may not use (20 atoms): 14 s on 4 vCPUs (AMD EPYC).", "r²SCAN+U single point, 8 runs (20 atoms): from 13 s (36 k-points, light settings) to 57 s (36 k-points, spin-polarised) on 4 vCPUs, summing to 4.2 min.", "r²SCAN+U single point, 20 runs (spin-polarised, light settings): from 13 s (20 atoms, 96 k-points) to 82 s (40 atoms, 54 k-points) on 16 vCPUs (AMD EPYC), summing to 12 min.", "r²SCAN+U single point, 2 runs (20 atoms, 150 k-points, spin-polarised): 4 to 5 s each on one H100 GPU.", "r²SCAN+U search for the lowest filling of the orbitals, 3 runs (20 atoms, spin-polarised, light settings): from 2.5 min (12 k-points) to 9.7 min (8 k-points) on 4 vCPUs, summing to 16 min.", "r²SCAN+U relaxation (20 atoms, 36 k-points, spin-polarised, 8 steps): 41 s on 4 vCPUs (AMD EPYC 9R45).", "r²SCAN+U relaxation, 3 runs (20 atoms): from 4 s (144 k-points, 7 steps) to 9 s (36 k-points, spin-polarised, 13 steps) on one H100 GPU, summing to 22 s.", "r²SCAN+U relaxation, 2 runs (40 atoms, 16 k-points, spin-polarised): 33 s (2 steps) and 1.7 min (11 steps) on 16 vCPUs (AMD EPYC).", "r²SCAN+U single point with band energies, 2 runs (20 atoms, 150 k-points, spin-polarised): 29 s (bands at 147 k-points) and 39 s (bands at 97 k-points) on 16 vCPUs (AMD EPYC).", "Together these used 5.4 vCPU-hours and 31 s of an H100."]}}